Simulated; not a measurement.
{"formula": "YAuO3", "space_group": "Pbcm", "property": "effective masses", "method": {"name": "r²SCAN without spin–orbit coupling or phonons, as the bare bands' conductivity masses, averaged over each edge's carriers at 300 K", "program": "The DFT code and BoltzTraP2 26.3.1", "known_error": "We have no test on the edges of a gap that may lie between d levels, whose masses depend strongly on the functional."}, "notes": ["A carrier's mass is the harmonic mean over directions.", "The distance to the next band is the least at one k-point, among the states within 0.1 eV of the edge.", "Spin–orbit coupling on its heavy atoms can change the masses markedly.", "Coordinates of k are in the reciprocal axes of the conventional cell.", "The remaining notes are on the crystal's structure and ground state.", "In our tests on compounds of Rh, Ir, Pd, Pt or Au with oxygen or a halogen, the gap in r²SCAN was typically 30 to 50% narrower than HSE06's, which may itself be too wide."], "caution": "Some of these results are doubtful; see the notes after them.", "structure": {"cell": {"a": 3.788, "b": 12.748, "c": 5.537}, "sites": [["Y", "4d", 0.2372, 0.0765, 0.25], ["Au", "4d", 0.4426, 0.8305, 0.25], ["O", "4c", 0.2939, 0.25, 0], ["O", "8e", 0.2443, 0.5758, 0.0003]], "relaxed_in": "r²SCAN", "starting_structure": "a calculated one from the Alexandria database"}, "values": {"electron_mass_mₑ": 2.3, "electron_masses_by_direction_mₑ": {"along c": 1.0, "along b": 5.0, "along a": 9.7}, "electron_density_of_states_mass_mₑ": 7.9, "effective_density_of_conduction_states_at_300_K_per_cm3": 5.6e+20, "conduction_bottom_at": "near k = (0.09, 0, 0.38)", "distance_to_the_next_conduction_band_eV": 0.0, "hole_mass_mₑ": 1.8, "hole_masses_by_direction_mₑ": {"along c": 1.3, "along b": 1.3, "along a": 11}, "hole_density_of_states_mass_mₑ": 3.9, "effective_density_of_valence_states_at_300_K_per_cm3": 1.9e+20, "valence_top_at": "near k = (0, 0, 0.37)", "distance_to_the_next_valence_band_eV": 0.0}, "ground_state": {"method": "r²SCAN", "program": "dft", "energy_above_hull_meV_per_atom": 0, "magnetic_order": "none"}, "notes_on_the_results": {"notes": ["The conduction band comes within 0.02 eV of its bottom at a point near k = (0, 0, 0.37) too.", "A check of the slopes at some points suggests that the interpolation makes the electrons about 8% too light."]}, "run_times": {"this_property": ["r²SCAN single point with band energies, 6 runs (20 atoms, 32 k-points): from 9 s (bands at 50 k-points) to 30 s (bands at 320 k-points) on 16 vCPUs (AMD EPYC), summing to 2.1 min.", "r²SCAN single point with band energies (20 atoms, 32 k-points, bands at 2 k-points): 12 s on 4 vCPUs (AMD EPYC).", "BoltzTraP2, band interpolation and Boltzmann transport (20 atoms, 10 bands, 782 irreducible k-points): 30 s on 4 vCPUs (Intel Xeon).", "Together these used 36 vCPU-minutes."]}}